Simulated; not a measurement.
{"formula": "Y2RuCu", "space_group": "Fm-3m", "property": "orbital make-up of the electronic states", "method": {"name": "r²SCAN, with Löwdin's projections of the states", "program": "our DFT code", "known_error": "In our tests on 61 crystals, our DFT code and VASP agreed within 0.05 eV on a centre and 1 point on a share nine times in ten, but another choice of orbitals often changes a share by 10 to 60% of itself, and typically moves a centre by 0.1 eV, or by 0.3 for an early metal's d and 0.7 for a metal's p."}, "notes": ["Our DFT code projects the states on free atoms' orbitals, made orthogonal by Löwdin's method, and our own script averages over energy, so counts and shares are approximate.", "A shell's centre is the mean energy of the middle 80% of its filled states, over all its element's atoms, and its marks are the means around their 10% and 90% points. Its count includes its share of the bonds, so a formally empty shell has one too.", "Energies are from the Fermi level, and states are counted down to −12 eV, or −17 for Y 4d. A shell may have gaps between its marks, so its centre is a mean and needn't be a level. Weight in a distant band can pull a mark far out, and the centre too.", "Densities of states are of both spins, and are converged to about 5%, except beside narrow peaks and in dips. Those at the Fermi level are averaged over about 0.1 eV, so beside a steep edge they take in its tail.", "The rest of the states lies in shells that aren't named, such as most elements' outer s, or in no orbital, as between the atoms. Most metals' empty p shells aren't projected on, so their neighbours' counts and shares take in part of that weight.", "The d shell of Y is wide enough to take in part of the neighbours' states, so its weight in the filled states and at the Fermi level can be too high."], "structure": {"cell": {"a": 6.846}, "sites": [["Y", "8c", 0.25, 0.25, 0.25], ["Ru", "4a", 0, 0, 0], ["Cu", "4b", 0.5, 0.5, 0.5]], "relaxed_in": "r²SCAN", "starting_structure": "a calculated one from the Open Quantum Materials Database"}, "values": {"filled_shells": {"Y 4d": {"electrons_per_atom": 2.1, "centre_eV": -2.1, "lower_mark_eV": -3.8, "upper_mark_eV": -0.5}, "Ru 4d": {"electrons_per_atom": 7.6, "centre_eV": -1.73, "lower_mark_eV": -2.8, "upper_mark_eV": -1.1}, "Cu 3d": {"electrons_per_atom": 9.7, "centre_eV": -3.26, "lower_mark_eV": -3.5, "upper_mark_eV": -2.5}}, "states_at_the_fermi_level_per_eV_per_atom": 0.54, "mean_states_per_eV_per_atom_in_ranges_from_the_fermi_level": {"−1.5 to 0 eV": 0.63, "−0.3 to 0 eV": 0.49, "0 to 0.3 eV": 0.62, "0 to 1.5 eV": 0.59}, "shares_at_the_fermi_level_percent": {"Y 4d": 50, "Ru 4d": 20, "Cu 3d": 4, "the rest": 25}, "states_at_the_fermi_level_per_eV_per_atom_of_its_element": {"Y 4d": 0.54, "Ru 4d": 0.43, "Cu 3d": 0.095}}, "ground_state": {"method": "r²SCAN", "program": "our DFT code", "energy_above_hull_meV_per_atom": 10, "magnetic_order": "none"}, "notes_on_the_results": {"notes": ["Within 1.5 eV of the Fermi level the density of states, per eV and atom and averaged over about 0.1 eV, is highest (2.65) at the lower end of that range. Within 1.5 eV of the Fermi level it is lowest (0.21) at −0.50 eV.", "The remaining notes are on the crystal's structure and ground state.", "The crystal lies 10 meV per atom above another structure of this formula, one from OQMD in space group P4/mmm."]}, "run_times": {"this_property": ["Our DFT code, r²SCAN single point with density of states (4 atoms, 9×9×9 k-mesh, 17×17×17 k-mesh for the density of states): 14 s on 4 vCPUs (AMD EPYC)."]}}